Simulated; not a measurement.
{"formula": "KNa2AuS2", "space_group": "Pnnm", "property": "Bader charges", "method": {"name": "r²SCAN+rVV10, with Bader's analysis of the density", "program": "our DFT code", "known_error": "In our tests on over 100 crystals, our DFT code's and VASP's mean charges of an element differed by 0.01 e in the median, and by about 0.3 e at most, in perchlorates, where our DFT code's match a calculation with all the electrons."}, "notes": ["A Bader charge is not an oxidation state: in a salt it's usually smaller, and in an alloy it also counts how the atoms share the space.", "Our own script averages the atoms' charges, and gives any maximum of the density on a bond between two like atoms of a non-metal or metalloid to those atoms.", "The values leave out spin–orbit coupling.", "The remaining notes are on the crystal's structure and ground state.", "The gap in r²SCAN+rVV10 is typically 20 to 30% too narrow, by our tests.", "With spin–orbit coupling a gap in r²SCAN+rVV10 is usually too narrow, so it needn't be nearer the real one than the gap without."], "caution": "The crystal's structure or ground state is in some doubt; see the notes after the results.", "structure": {"cell": {"a": 7.41, "b": 7.565, "c": 5.025}, "sites": [["K", "2a", 0, 0, 0], ["Na", "4g", 0.362, 0.2612, 0], ["Au", "2c", 0, 0.5, 0], ["S", "4g", 0.2694, 0.6533, 0]], "relaxed_in": "r²SCAN+rVV10", "starting_structure": "a calculated one from the Alexandria database"}, "values": {"mean_charges_e": {"K": 0.78, "Na": 0.85, "Au": -0.17, "S": -1.15}, "mean_basin_volumes_Å3": {"K": 20.4, "Na": 9.8, "Au": 33.6, "S": 33.7}}, "ground_state": {"method": "r²SCAN+rVV10", "program": "our DFT code", "energy_above_hull_meV_per_atom": 28, "magnetic_order": "none"}, "notes_on_the_results": {"notes": ["The remaining notes are on the crystal's structure and ground state.", "The crystal's relaxation moved far from the starting structure."]}, "run_times": {"this_property": ["Our DFT code, r²SCAN+rVV10 single point with Bader charges (12 atoms, 144 k-points): 25 s on 4 vCPUs (Intel Xeon)."]}}